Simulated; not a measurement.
{"formula": "Ag2CdGeTe3Se", "space_group": "Cm", "property": "point defect", "of": {"defect": "Ag vacancy"}, "method": {"name": "HSE06 supercell at one k-point, with the atoms held where r²SCAN+rVV10 left them after a search in PBEsol, and corrected for its size", "program": "VASP 6.6.1, with our DFT code for the band gap and the permittivities, and pydefect 0.10.1 for the correction", "known_error": "This sort of defect wasn't checked systematically, but donors' levels deeper than 0.1 eV were 0.3 eV from measured ones on average, and anion vacancies' 0.5 eV."}, "notes": ["A shallow level's depth isn't the hybrid's own, since the model takes its mass and permittivity from the study in r²SCAN.", "The remaining notes are on the crystal's structure and ground state.", "The ground state's two gaps alone don't show whether spin–orbit coupling has inverted the bands.", "r²SCAN+rVV10 puts Cu's and Ag's filled d levels too high, so such a compound's gap is typically 0.6 to 1.1 eV too narrow, and can close.", "With spin–orbit coupling a gap in r²SCAN+rVV10 is usually too narrow, unless the bands are inverted, so it needn't be nearer the real one than the gap without."], "caution": "Some of these results are doubtful; see the notes after them.", "values": {"host_band_gap_eV": 0.64, "stable_charges": [0, -1], "transition_levels": [{"charges": "0/-1", "above_valence_band_eV": 0.04, "below_conduction_band_eV": 0.6, "kind": "shallow acceptor"}]}, "structure": {"cell": {"a": 8.714, "b": 8.848, "c": 7.561, "beta": 124.39}, "sites": [["Ag", "4b", 0, 0.2339, 0], ["Cd", "2a", 0.5094, 0, 0.4776], ["Ge", "2a", 0.0196, 0, 0.4802], ["Te", "2a", 0.6554, 0, 0.2217], ["Te", "4b", 0.1229, 0.234, 0.7317], ["Se", "2a", 0.1312, 0, 0.2537]], "relaxed_in": "r²SCAN+rVV10", "starting_structure": "a calculated one from the Open Quantum Materials Database"}, "ground_state": {"method": "r²SCAN+rVV10", "program": "our DFT code", "energy_above_hull_meV_per_atom": 27, "magnetic_order": "none"}, "notes_on_the_results": {"notes": ["Charges from +1 to −1 were calculated, in a supercell of 48 atoms whose images lie 11.6 Å apart. There, at one mean-value k-point, away from Γ, VASP relaxed six defect structures with PBEsol, and then, with r²SCAN+rVV10, the best at each charge that the defect held. A relaxation stops, often at its first step in the second functional, once it is predicted to gain under 4 meV more in the first or 8 meV in the second, and that gain is counted. One that runs out of steps may have up to 50 meV left. The size correction (after Kumagai and Oba) uses a static permittivity of 11.3 to 12.0 by axis, from our DFT code's perturbation theory with r²SCAN. That functional gives this crystal a direct gap of only 0.30 eV, so the permittivity is a rough one, from a coarse k-mesh that avoids the points of high symmetry.", "VASP then ran HSE06 on two of the defect's structures and on the perfect cell, with the atoms held. Those are the states that were stable in r²SCAN or might become so, and the hybrid hasn't tested any other charge. The valence-band top is the perfect cell's highest level, moved by r²SCAN's step from its k-point to the true top, and the gap of 0.6 eV is HSE06's by our DFT code. These values leave out spin–orbit coupling, which narrows the ground state's gap by 0.11 eV.", "As the Fermi level rises through the gap, the defect's charge goes from 0 to −1. (0/−1) is shallow: no deeper state of its hole was found, and a hydrogen-like model with a calculated band mass of 0.38 free-electron masses binds it by roughly 0.038 eV. No positive state was found to be stable in the gap.", "Counting from the valence-band top, the study from r²SCAN+rVV10's energies, in the same gap, has (0/−1) shallow, about 0.038 eV from the valence-band top by a hydrogen-like model.", "At a charge of −1, its nearest Se (at first 2.61 Å away) moves about 0.2 Å inwards, and its 3 nearest Te (at first 2.73 to 2.78 Å away) move about 0.3 Å inwards.", "In HSE06 some of the charge is in a band at a charge of 0, so that state is left out.", "These further numbers aren't settled. A state at a charge of 0 isn't counted, since some of the charge is in a band. If it is counted, then by HSE06's own states, at 0 and −1, (0/−1) lies 0.12 eV inside the valence band. The energy of so spread a hole depends on the cell. At its one k-point, the perfect crystal's highest filled level lies 0.33 eV below the valence-band top, and the hole gains up to 0.09 eV by exchange with itself."]}, "run_times": {"this_property": ["Our DFT code, r²SCAN single point, 2 runs (8 atoms): 9 s (36 k-points) and 26 s (180 k-points) on 4 vCPUs (AMD EPYC).", "Our DFT code, r²SCAN single point with band energies (8 atoms, 100 k-points, bands at 147 k-points): 17 s on 16 vCPUs (AMD EPYC).", "Our DFT code, r²SCAN single point with band energies, 3 runs (8 atoms): from 18 s (75 k-points, bands at 4 k-points) to 22 s (100 k-points, bands at 30 k-points) on 4 vCPUs (AMD EPYC), summing to 59 s.", "Our DFT code, HSE06 single point with band energies, 2 runs (8 atoms, 75 k-points): 2.5 min (bands at 3 k-points) and 5.2 min (bands at 5 k-points) on 16 vCPUs (AMD EPYC).", "Our DFT code, HSE06 single point (8 atoms, 75 k-points): 2.1 min on 16 vCPUs (AMD EPYC).", "Our DFT code, r²SCAN DFPT permittivity and Born charges with their ground state (8 atoms, 32 k-points): 3.3 min on 16 vCPUs (AMD EPYC).", "Our DFT code, r²SCAN DFPT Γ-point phonons with their ground state (8 atoms, 32 k-points): 12 min on 16 vCPUs (AMD EPYC).", "pydefect, finite-size charge corrections, 6 runs: 2 to 3 s each on 4 vCPUs, summing to 13 s.", "Its runs, timed or not, include those on the perfect crystal, and the semilocal search for the defect's structures."]}}